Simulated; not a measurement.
{"material": "amorphous B₀.₈Al₀.₂O₁.₅ on GaN", "family": "amorphous insulators on GaN and silicon carbide", "design": {"channel": "GaN", "host": "B", "guest": "Al", "share": 0.2, "nitrogen": 0}, "what": "one cell of amorphous B₀.₈Al₀.₂O₁.₅", "formula": "Al10B40O75", "method": "Quenched from the melt with the learned potential PET-MAD, which also gave the vibrations, and relaxed with its cell in r²SCAN (our DFT code). The gap with vibrations is from one snapshot, so its difference from the gap at rest is noisy. A gap is at Γ. It passes over one filled level for every 20 anions, and up to as many empty ones that are spread over fewer than ten atoms. The optical permittivity is from r²SCAN in VASP.", "check_against_measurements": {"summary": "Barriers for holes were compared with 18 photoemission values from three groups, mostly of simple oxides on GaN. A change of insulator within one group's values was 0.63 eV off, against 1.03 eV for predicting no change, but among the metal oxides alone it was hardly better than predicting no change. Barriers for electrons failed the same check (1.6 eV off, no better than no change), and oxynitrides, the interface's own dipole and the other properties are unchecked.", "properties": {"barrier for holes": {"bar": "missed, with an error in a change of 0.63 eV, where 0.5 was allowed and predicting no change gives 1.03", "least_change_taken_as_resolved": "0.65 eV"}}, "failed": {"barrier for electrons": "an error in a change of 1.63 eV, against a bar of 0.50 and 1.60 for predicting no change"}}, "known_limit": "Against 12 measured cases on GaN and SiC, ten of this method's conduction edges were within about 0.8 eV, as often high as low. MgO's was about 3 eV too low, and that of an oxide of Al and Ti 1.5 eV too high. So a change in the barrier for electrons between insulators was no better than predicting none.", "caveats": ["By our own rule, a cell is partly crystallised if its cations' strongest Bragg peak is over half a perfect crystal's. Glassy ones have 0.15 to 0.4 of it, and some lie between.", "The hybrid's gaps of these glasses can miss those of real films by about 2 eV either way. Silica's is 9.9 eV against a measured 8.9 (Afanas'ev and Stesmans, 2000), and MgO's barriers on GaN are 2.3 eV for holes and 0.1 for electrons, against a measured 1.2 and 2.8 (Supardan and colleagues, 2019)."], "quench_ps": 14.4, "partly_crystallised": false, "density_g_cm3": 2.048, "optical_permittivity_zz": 2.246, "gap_ev": {"r2scan": 5.845, "hse06": 7.02, "dielectric_dependent_pbe0": 9.776, "dielectric_dependent_pbe0_with_vibrations": 9.044}, "cations": {"Al": {"anions_around": 4.3, "median_bond_angstrom": 1.758}, "B": {"anions_around": 3.05, "median_bond_angstrom": 1.369}}, "largest_force_left_ev_angstrom": 0.222, "structure_from_learned_potential": {"lattice_angstrom": [[11.711, 0.0, 0.0], [0.0, 11.711, 0.0], [0.0, 0.0, 11.711]], "sites_fractional": [["O", 0.1189, 0.0244, 0.1254], ["O", 0.2849, 0.979, 0.3192], ["O", 0.3524, 0.5679, 0.1755], ["O", 0.7833, 0.0174, 0.6328], ["B", 0.9428, 0.4664, 0.4639], ["O", 0.8041, 0.2083, 0.5672], ["B", 0.2569, 0.9865, 0.9179], ["O", 0.3598, 0.7552, 0.5001], ["Al", 0.1568, 0.3988, 0.9462], ["O", 0.6456, 0.7079, 0.996], ["O", 0.9328, 0.5607, 0.5377], ["O", 0.515, 0.3548, 0.9347], ["B", 0.4009, 0.0689, 0.786], ["O", 0.2826, 0.7507, 0.0324], ["B", 0.7197, 0.0879, 0.075], ["O", 0.4036, 0.8198, 0.6873], ["B", 0.545, 0.3817, 0.6378], ["Al", 0.1837, 0.6485, 0.0755], ["B", 0.0055, 0.9171, 0.6084], ["Al", 0.3733, 0.0957, 0.5431], ["B", 0.833, 0.5711, 0.5957], ["B", 0.4221, 0.2977, 0.4706], ["B", 0.606, 0.0759, 0.8799], ["B", 0.6852, 0.3634, 0.3311], ["O", 0.2374, 0.2779, 0.9855], ["B", 0.428, 0.6649, 0.4949], ["B", 0.2989, 0.4691, 0.1378], ["O", 0.0179, 0.8702, 0.4987], ["Al", 0.5775, 0.5284, 0.4856], ["O", 0.8112, 0.1531, 0.0553], ["O", 0.6546, 0.2558, 0.3723], ["B", 0.3347, 0.2682, 0.0406], ["O", 0.5204, 0.3318, 0.7379], ["O", 0.4696, 0.7997, 0.9574], ["B", 0.2696, 0.8665, 0.2893], ["O", 0.819, 0.9327, 0.8158], ["B", 0.5585, 0.7242, 0.9227], ["B", 0.8971, 0.2633, 0.5183], ["O", 0.3954, 0.9502, 0.5276], ["O", 0.5496, 0.5014, 0.0731], ["O", 0.6277, 0.0868, 0.9956], ["O", 0.9972, 0.2144, 0.4991], ["B", 0.9548, 0.7949, 0.4387], ["B", 0.4898, 0.4177, 0.0317], ["O", 0.2384, 0.4096, 0.2347], ["O", 0.4975, 0.381, 0.5315], ["O", 0.2933, 0.0413, 0.8237], ["O", 0.4536, 0.6018, 0.3984], ["O", 0.0008, 0.7267, 0.3544], ["O", 0.1716, 0.243, 0.6566], ["O", 0.8385, 0.7871, 0.4533], ["B", 0.0968, 0.7363, 0.2907], ["B", 0.9436, 0.3574, 0.0475], ["O", 0.6568, 0.0918, 0.4939], ["O", 0.705, 0.0263, 0.1702], ["O", 0.4242, 0.1073, 0.6849], ["O", 0.1895, 0.4623, 0.8213], ["O", 0.3399, 0.9451, 0.998], ["O", 0.9421, 0.7834, 0.8757], ["B", 0.6212, 0.7677, 0.2957], ["O", 0.2219, 0.0878, 0.4788], ["B", 0.5715, 0.376, 0.8363], ["B", 0.7519, 0.7135, 0.46], ["B", 0.2603, 0.308, 0.6261], ["O", 0.3362, 0.5838, 0.7564], ["B", 0.7638, 0.0068, 0.746], ["O", 0.7508, 0.3599, 0.234], ["O", 0.9539, 0.847, 0.6873], ["Al", 0.1034, 0.141, 0.5703], ["O", 0.146, 0.9649, 0.9351], ["O", 0.655, 0.7151, 0.3954], ["O", 0.9681, 0.2626, 0.1159], ["O", 0.1343, 0.6375, 0.2321], ["O", 0.3543, 0.7939, 0.2686], ["O", 0.5101, 0.9686, 0.1508], ["O", 0.9409, 0.0838, 0.2003], ["B", 0.7094, 0.4773, 0.7258], ["O", 0.8105, 0.5269, 0.7023], ["B", 0.2025, 0.0437, 0.3707], ["B", 0.297, 0.4089, 0.3456], ["B", 0.3857, 0.8487, 0.5766], ["B", 0.9058, 0.1671, 0.1268], ["O", 0.7535, 0.5592, 0.179], ["O", 0.0502, 0.0183, 0.6341], ["O", 0.3844, 0.3813, 0.0836], ["Al", 0.1337, 0.5053, 0.3138], ["B", 0.2721, 0.488, 0.7476], ["O", 0.0066, 0.8736, 0.0468], ["Al", 0.6392, 0.6144, 0.1079], ["O", 0.0583, 0.6826, 0.0063], ["O", 0.6544, 0.4614, 0.3813], ["Al", 0.4193, 0.6635, 0.2614], ["O", 0.6735, 0.4342, 0.8279], ["O", 0.7427, 0.6276, 0.5414], ["O", 0.3872, 0.3408, 0.3631], ["Al", 0.4409, 0.6792, 0.7223], ["B", 0.0886, 0.9537, 0.0379], ["O", 0.2971, 0.4123, 0.6591], ["B", 0.3645, 0.82, 0.9979], ["O", 0.4831, 0.1825, 0.4558], ["O", 0.6409, 0.8781, 0.28], ["B", 0.7501, 0.1066, 0.5626], ["O", 0.8534, 0.4257, 0.0727], ["O", 0.2115, 0.4998, 0.0542], ["B", 0.0026, 0.7768, 0.9749], ["O", 0.1546, 0.8347, 0.2828], ["B", 0.6131, 0.957, 0.1968], ["O", 0.2406, 0.4798, 0.4164], ["O", 0.6355, 0.4593, 0.6321], ["O", 0.6778, 0.0755, 0.7925], ["B", 0.6016, 0.1787, 0.4375], ["O", 0.101, 0.0736, 0.3219], ["O", 0.563, 0.6976, 0.2183], ["B", 0.7866, 0.4496, 0.1651], ["Al", 0.457, 0.0466, 0.0371], ["O", 0.0131, 0.3843, 0.9626], ["O", 0.4973, 0.6258, 0.5833], ["O", 0.3972, 0.1768, 0.0652], ["B", 0.0541, 0.0594, 0.2166], ["O", 0.3332, 0.2564, 0.5437], ["O", 0.5528, 0.6762, 0.8187], ["O", 0.4877, 0.0616, 0.8742], ["O", 0.8749, 0.3766, 0.4957], ["O", 0.0044, 0.4698, 0.3682], ["B", 0.908, 0.8569, 0.7935]]}, "structure_after_r2scan": {"lattice_angstrom": [[11.492, 0.414, -0.105], [0.414, 11.44, -0.169], [-0.105, -0.169, 11.747]], "sites_fractional": [["O", 0.1142, 0.0104, 0.1247], ["O", 0.2816, 0.9729, 0.3177], ["O", 0.3818, 0.5442, 0.1794], ["O", 0.8003, 0.0444, 0.6314], ["B", 0.9237, 0.5, 0.4979], ["O", 0.7797, 0.2408, 0.5677], ["B", 0.2488, 0.9684, 0.9103], ["O", 0.3511, 0.7754, 0.4959], ["Al", 0.1746, 0.4125, 0.936], ["O", 0.6383, 0.6599, 0.0008], ["O", 0.9153, 0.601, 0.5678], ["O", 0.5413, 0.3275, 0.9268], ["B", 0.3805, 0.0606, 0.7794], ["O", 0.2405, 0.7614, 0.0569], ["B", 0.7165, 0.0615, 0.0574], ["O", 0.4024, 0.8423, 0.6828], ["B", 0.5569, 0.3866, 0.6346], ["Al", 0.1607, 0.6412, 0.0825], ["B", 0.0178, 0.938, 0.6091], ["Al", 0.3727, 0.1099, 0.5385], ["B", 0.82, 0.6254, 0.6338], ["B", 0.419, 0.3089, 0.4645], ["B", 0.5949, 0.061, 0.8623], ["B", 0.7002, 0.3614, 0.3397], ["O", 0.2557, 0.279, 0.957], ["B", 0.4188, 0.6765, 0.4946], ["B", 0.3177, 0.4603, 0.1306], ["O", 0.017, 0.8938, 0.4968], ["Al", 0.5647, 0.5253, 0.4849], ["O", 0.7906, 0.1449, 0.0436], ["O", 0.6458, 0.2588, 0.3545], ["B", 0.3485, 0.2553, 0.0226], ["O", 0.5358, 0.3291, 0.7285], ["O", 0.4392, 0.7259, 0.0023], ["B", 0.2747, 0.8558, 0.2913], ["O", 0.8232, 0.9467, 0.8087], ["B", 0.5402, 0.6884, 0.9403], ["B", 0.8833, 0.2866, 0.5344], ["O", 0.418, 0.9634, 0.5191], ["O", 0.5898, 0.4446, 0.0925], ["O", 0.6241, 0.0537, 0.9769], ["O", 0.9734, 0.2173, 0.4984], ["B", 0.9479, 0.8194, 0.4411], ["B", 0.5188, 0.3814, 0.0332], ["O", 0.2473, 0.3979, 0.2065], ["O", 0.5013, 0.3877, 0.5299], ["O", 0.2766, 0.0318, 0.8219], ["O", 0.4458, 0.6037, 0.4012], ["O", 0.9898, 0.7427, 0.3563], ["O", 0.1596, 0.2762, 0.6391], ["O", 0.8302, 0.8223, 0.4599], ["B", 0.0912, 0.7297, 0.2988], ["B", 0.9926, 0.3559, 0.0785], ["O", 0.6699, 0.0968, 0.4804], ["O", 0.718, 0.9909, 0.1461], ["O", 0.3927, 0.1169, 0.6866], ["O", 0.18, 0.48, 0.8109], ["O", 0.3417, 0.9157, 0.9799], ["O", 0.9419, 0.7797, 0.8608], ["B", 0.6395, 0.7455, 0.302], ["O", 0.2205, 0.0999, 0.4721], ["B", 0.5881, 0.3651, 0.8308], ["B", 0.7469, 0.7541, 0.4895], ["B", 0.2477, 0.3371, 0.6087], ["O", 0.3073, 0.6186, 0.7465], ["B", 0.7657, 0.0227, 0.7373], ["O", 0.7968, 0.352, 0.2701], ["O", 0.9776, 0.8652, 0.6888], ["Al", 0.0992, 0.1603, 0.5645], ["O", 0.1377, 0.9512, 0.9319], ["O", 0.6604, 0.7177, 0.4148], ["O", 0.9545, 0.2475, 0.064], ["O", 0.1147, 0.6232, 0.2347], ["O", 0.3689, 0.7889, 0.2601], ["O", 0.5237, 0.9303, 0.1278], ["O", 0.9327, 0.0944, 0.1907], ["B", 0.7068, 0.494, 0.7338], ["O", 0.7941, 0.5638, 0.7282], ["B", 0.1985, 0.0474, 0.3667], ["B", 0.2752, 0.3897, 0.3226], ["B", 0.3909, 0.8678, 0.5709], ["B", 0.8919, 0.1632, 0.105], ["O", 0.7976, 0.5335, 0.1706], ["O", 0.0657, 0.0376, 0.6368], ["O", 0.4061, 0.3592, 0.0711], ["Al", 0.073, 0.4815, 0.2967], ["B", 0.2521, 0.518, 0.7339], ["O", 0.9941, 0.8703, 0.0389], ["Al", 0.6595, 0.5725, 0.1164], ["O", 0.033, 0.6668, 0.0065], ["O", 0.6648, 0.4647, 0.3895], ["Al", 0.4346, 0.6515, 0.2572], ["O", 0.6785, 0.4364, 0.829], ["O", 0.7388, 0.7108, 0.5977], ["O", 0.3855, 0.357, 0.3601], ["Al", 0.4261, 0.6953, 0.7217], ["B", 0.0819, 0.9415, 0.0338], ["O", 0.2768, 0.4478, 0.6362], ["B", 0.34, 0.7926, 0.0161], ["O", 0.4846, 0.1888, 0.4508], ["O", 0.664, 0.8491, 0.2637], ["B", 0.7525, 0.1268, 0.558], ["O", 0.974, 0.4126, 0.1907], ["O", 0.2398, 0.5084, 0.0409], ["B", 0.9889, 0.769, 0.9674], ["O", 0.1634, 0.8165, 0.2976], ["B", 0.6298, 0.9214, 0.1757], ["O", 0.1816, 0.4179, 0.3878], ["O", 0.6396, 0.4703, 0.6336], ["O", 0.6612, 0.0796, 0.774], ["B", 0.6029, 0.1827, 0.4251], ["O", 0.0937, 0.0812, 0.3165], ["O", 0.5879, 0.6616, 0.2328], ["B", 0.849, 0.439, 0.2173], ["Al", 0.4602, 0.015, 0.0206], ["O", 0.0403, 0.4093, 0.997], ["O", 0.4867, 0.6345, 0.5853], ["O", 0.398, 0.1515, 0.0535], ["B", 0.0478, 0.0601, 0.2111], ["O", 0.3313, 0.2742, 0.5379], ["O", 0.533, 0.6781, 0.8258], ["O", 0.4781, 0.0374, 0.858], ["O", 0.8779, 0.4057, 0.5443], ["O", 0.9601, 0.5051, 0.3911], ["B", 0.9179, 0.8669, 0.7863]]}, "run_times": ["r²SCAN and HSE06 on the channel's crystal in our DFT code (4 atoms): 11 s on 16 vCPUs (Intel Xeon).", "melt, quench and vibrations of the glass with PET-MAD, 6 runs (125 atoms): 2,141 to 2,921 s each on 4 vCPUs (AMD EPYC).", "r²SCAN relaxation of the glass in our DFT code, 6 runs (125 atoms): 354 to 1,582 s each on 16 vCPUs (AMD EPYC, Intel Xeon).", "levels of the glass in our DFT code, once with HSE06 and twice with dielectric-dependent PBE0, 6 runs (125 atoms): 179 to 398 s each on 16 vCPUs (AMD EPYC, Intel Xeon).", "melt and quench of the insulator on the channel with PET-MAD, 10 runs (312 atoms): 1,239 to 1,897 s each on 16 vCPUs (AMD EPYC).", "r²SCAN relaxation of the stack in our DFT code, 10 runs (402 atoms): 391 to 921 s each on 16 vCPUs (AMD EPYC)."]}